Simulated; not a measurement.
{"formula": "C22H16F6N4O8S2U", "space_group": "P-1", "property": "orbital make-up of the electronic states", "method": {"name": "r²SCAN+rVV10, with Löwdin's projections of the states", "program": "our DFT code", "known_error": "In our tests on 61 crystals, our DFT code and VASP agreed within 0.05 eV on a centre and 1 point on a share nine times in ten, but another choice of orbitals often changes a share by 10 to 60% of itself, and typically moves a centre by 0.1 eV, or by 0.3 for an early metal's d and 0.7 for a metal's p."}, "notes": ["Our DFT code projects the states on free atoms' orbitals, made orthogonal by Löwdin's method, and our own script averages over energy, so counts and shares are approximate.", "A shell's centre is the mean energy of the middle 80% of its filled states, over all its element's atoms, and its marks are the means around their 10% and 90% points. Its count includes its share of the bonds, so a formally empty shell has one too.", "Energies are from the valence-band top, and states are counted down to −12 eV. A shell may have gaps between its marks, so its centre is a mean and needn't be a level. Weight in a distant band can pull a mark far out, and the centre too.", "In reality the 5f states of U are much changed by spin–orbit coupling and by correlation, which are left out, so their figures are only a rough guide.", "The shares of the highest filled and the lowest empty state are means over any states that are degenerate with them. Those within 0.3 eV can differ, since a flatter band nearby can outweigh that state.", "The rest of the states lies in shells that aren't named, such as most elements' outer s, or in no orbital, as between the atoms. Most metals' empty p shells aren't projected on, so their neighbours' counts and shares take in part of that weight.", "The d shell of U is wide enough to take in part of the neighbours' states, so its weight in the filled states can be too high.", "The remaining notes are on the crystal's structure and ground state.", "In a crystal of molecules, the gap in r²SCAN+rVV10 was typically 35 to 45% narrower than by G₀W₀ in our tests.", "With spin–orbit coupling a gap in r²SCAN+rVV10 is usually too narrow, so it needn't be nearer the real one than the gap without."], "caution": "Some of these results are doubtful; see the notes after them.", "structure": {"cell": {"a": 5.944, "b": 9.673, "c": 11.379, "alpha": 101.45, "beta": 93.16, "gamma": 101.38}, "sites": [["N", "2i", 0.1207, 0.9003, 0.1843], ["N", "2i", 0.2727, 0.2266, 0.9507], ["H", "2i", 0.0622, 0.3323, 0.6401], ["H", "2i", 0.1789, 0.6004, 0.9634], ["H", "2i", 0.2342, 0.5206, 0.1598], ["H", "2i", 0.3169, 0.784, 0.4715], ["H", "2i", 0.3872, 0.3894, 0.7192], ["H", "2i", 0.4417, 0.0364, 0.2024], ["H", "2i", 0.4172, 0.0307, 0.6141], ["H", "2i", 0.5049, 0.7566, 0.8992], ["U", "1a", 0, 0, 0], ["C", "2i", 0.0185, 0.2028, 0.7741], ["C", "2i", 0.0491, 0.753, 0.3293], ["C", "2i", 0.2425, 0.2658, 0.8445], ["C", "2i", 0.2471, 0.3436, 0.3925], ["C", "2i", 0.2642, 0.8163, 0.3903], ["C", "2i", 0.3316, 0.9572, 0.2409], ["C", "2i", 0.34, 0.6345, 0.0206], ["C", "2i", 0.3719, 0.5913, 0.1282], ["C", "2i", 0.4101, 0.9191, 0.3443], ["C", "2i", 0.4161, 0.3586, 0.804], ["C", "2i", 0.4768, 0.2762, 0.0159], ["O", "2i", 0.0614, 0.6108, 0.7596], ["O", "2i", 0.135, 0.1905, 0.1799], ["O", "2i", 0.1576, 0.8295, 0.6768], ["O", "2i", 0.2586, 0.945, 0.9631], ["S", "2i", 0.0083, 0.2655, 0.272], ["F", "2i", 0.1858, 0.4427, 0.4771], ["F", "2i", 0.3038, 0.2415, 0.4452], ["F", "2i", 0.4337, 0.4071, 0.3478]], "relaxed_in": "r²SCAN+rVV10", "starting_structure": "a measured one from the Crystallography Open Database"}, "values": {"filled_shells": {"N 2p": {"electrons_per_atom": 3.5, "centre_eV": -4.05, "lower_mark_eV": -9.5, "upper_mark_eV": -1.3}, "H 1s": {"electrons_per_atom": 0.7, "centre_eV": -5.73, "lower_mark_eV": -10.1, "upper_mark_eV": -2.9}, "U 6d": {"electrons_per_atom": 1.8, "centre_eV": -3.67, "lower_mark_eV": -6.7, "upper_mark_eV": -1.7}, "U 5f": {"electrons_per_atom": 2.7, "centre_eV": -2.11, "lower_mark_eV": -4.0, "upper_mark_eV": -0.8}, "C 2p": {"electrons_per_atom": 2.7, "centre_eV": -4.99, "lower_mark_eV": -10.1, "upper_mark_eV": -1.2}, "O 2p": {"electrons_per_atom": 4.7, "centre_eV": -3.22, "lower_mark_eV": -6.8, "upper_mark_eV": -1.3}, "S 3p": {"electrons_per_atom": 1.4, "centre_eV": -6.53, "lower_mark_eV": -10.1, "upper_mark_eV": -4.5}, "F 2p": {"electrons_per_atom": 5.1, "centre_eV": -6.23, "lower_mark_eV": -9.7, "upper_mark_eV": -4.3}}, "shares_within_0.3_eV_of_the_valence_band_top_percent": {"C 2p": 94, "N 2p": 4, "O 2p": 1, "U 5f": 1, "the rest": 1}, "shares_within_0.3_eV_of_the_conduction_band_bottom_percent": {"U 5f": 95, "C 2p": 2, "O 2p": 1, "N 2p": 1, "the rest": 1}, "shares_of_the_highest_filled_state_percent": {"C 2p": 94, "N 2p": 5, "O 2p": 1, "the rest": 1}, "shares_of_the_lowest_empty_state_percent": {"U 5f": 98, "C 2p": 1, "O 2p": 1, "the rest": 1}}, "ground_state": {"method": "r²SCAN+rVV10", "program": "our DFT code", "energy_above_hull_meV_per_atom": 299, "magnetic_order": "none"}, "notes_on_the_results": {"notes": ["What a shell has below the lowest energy that is counted, as in the 2s bands of N, O and F, is left out, so its count can be short. That limit may run through a band here, so the marks and centres of H 1s, C 2p and S 3p may depend on it."]}, "run_times": {"this_property": ["Our DFT code, r²SCAN+rVV10 single point with density of states (59 atoms, 45 k-points, 300-point k-mesh for the density of states): 2.5 min on 16 vCPUs (AMD EPYC)."]}}